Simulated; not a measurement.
{"formula": "SrPdIO6", "space_group": "C2", "property": "a calculation that gave no result", "of": {"calculation": "magnetocrystalline anisotropy", "settings": {"functional": "r2SCAN", "self-consistent": false}}, "method": {"name": "magnetocrystalline anisotropy, for the crystal as relaxed in r²SCAN", "program": "dft"}, "notes": ["The remaining notes are on the crystal's structure and ground state.", "r²SCAN can choose the wrong magnetic order, or give one to a crystal that really has none."], "caution": "The crystal's structure or ground state is in some doubt; see the notes after the results.", "structure": {"cell": {"a": 5.38, "b": 9.026, "c": 5.326, "beta": 91.25}, "sites": [["Sr", "2a", 0, 0, 0], ["Pd", "2b", 0, 0.6708, 0.5], ["I", "2b", 0, 0.3367, 0.5], ["O", "4c", 0.1271, 0.4973, 0.7009], ["O", "4c", 0.1519, 0.2026, 0.7176], ["O", "4c", 0.2026, 0.8296, 0.6898]], "relaxed_in": "r²SCAN", "starting_structure": "a calculated one from the Alexandria database"}, "ground_state": {"method": "r²SCAN", "program": "dft", "energy_above_hull_meV_per_atom": 11, "magnetic_order": "antiferromagnetic"}, "notes_on_the_results": {"notes": ["The anisotropy is not settled, since second variation couldn't be solved, and self-consistent runs alone aren't made for an order of so low a symmetry. The finest k-mesh has 50 points, with a smearing of 0.05 eV.", "The remaining notes are on the crystal's structure and ground state.", "Without a U, the gap in r²SCAN of a compound with moments on an open d shell can be several times too narrow."]}, "run_times": {"this_calculation": ["r²SCAN single point with force-theorem magnetic anisotropy, stopped by an error (18 atoms, 50 k-points, spin-polarised): 67 s on 16 vCPUs (Intel Xeon).", "r²SCAN single point (18 atoms, 50 k-points, spin-polarised): 19 s on 16 vCPUs (Intel Xeon).", "pymatgen, Ewald sums of magnetic dipoles: 2 s on 4 vCPUs (Intel Xeon).", "Together these used 23 vCPU-minutes."]}}